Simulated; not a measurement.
{"formula": "PdGa5", "space_group": "I4/mcm", "property": "surface energy and work function", "of": {"face": "(1 1 0)", "terminations": ["Ga, with PdGa at 0.95 Å beneath it as cut", "2 Ga, with Ga at 1.32 Å beneath it as cut"]}, "method": {"name": "r²SCAN on a slab", "program": "dft", "known_error": "In our r²SCAN tests, work functions were 0.2 eV too low on average and up to 0.7 (37 faces of 16 crystals), and five elements' mean surface energies within 21% of measurement; compounds' are untested."}, "notes": ["The surface stress is rough: in our test on one face of a metal, it went from 0.8 to 1.9 N/m with the mesh and the thickness.", "The cut breaks 22.2 Ga–Ga (2.64 to 2.88 Å) and 8.9 Pd–Ga (2.70 Å) bonds per nm², for the two new faces together.", "The slab's two sides differ, so its energy and stress are their means, and any pair of numbers is in the order of the terminations.", "The slab is bare and stoichiometric. A learned potential (PET-OMat) chose its cut and starting positions, from which r²SCAN relaxed it, with its middle held. A reconstruction may have been missed, and no other thickness was tried."], "values": {"mean_surface_energy_J_per_m2": 0.7, "work_function_eV": [4.14, 4.31], "mean_tensile_surface_stress_averaged_over_directions_N_per_m": 1.6, "outer_atoms_move_out_from_slab_middle_A": [{"Ga": -0.44}, {"Ga": 0.22}]}, "structure": {"cell": {"a": 6.434, "c": 9.916}, "sites": [["Pd", "4a", 0, 0, 0.25], ["Ga", "4c", 0, 0, 0], ["Ga", "16l", 0.1453, 0.6453, 0.1395]], "relaxed_in": "r²SCAN", "starting_structure": "a measured one from the Crystallography Open Database", "slab": {"atoms": 36, "thickness_A": 13.6, "surface_cell": {"a": 6.73, "b": 6.73, "gamma": 94.9}}}, "ground_state": {"method": "r²SCAN", "program": "dft", "energy_above_hull_meV_per_atom": 12, "magnetic_order": "none"}, "notes_on_the_results": {"notes": ["Another cut of this face gives 0.77 J/m²."]}, "run_times": {"this_property": ["The learned potential PET-OMat, first guess at the structure, which DFT may not use (12 atoms): 8 s on 4 vCPUs (AMD EPYC).", "The learned potential PET-OMat, screening and relaxations of candidate slabs, 3 runs (at most 112 atoms): from 80 s (1 face) to 4.0 min (13 faces) on 16 vCPUs, summing to 6.7 min.", "r²SCAN relaxation in a fixed cell, 6 runs (cell with vacuum): from 34 s (36 atoms, 36 k-points, 5 steps) to 3.8 min (72 atoms, 18 k-points, 8 steps) on 16 vCPUs (AMD EPYC), summing to 11 min.", "r²SCAN single point, 11 runs: from 28 s (12 atoms, 1,134 k-points) to 3.0 min (72 atoms, 45 k-points, cell with vacuum) on 16 vCPUs (AMD EPYC), summing to 13 min.", "Together these used 8.2 vCPU-hours.", "These runs were for 6 cuts of its faces together."]}}